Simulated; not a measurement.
{"formula": "RbKTeSe4", "space_group": "Cm", "property": "effective masses", "method": {"name": "r²SCAN+rVV10 without spin–orbit coupling or phonons, as the bare bands' conductivity masses, averaged over each edge's carriers at 300 K", "program": "The DFT code and BoltzTraP2 26.3.1", "known_error": "In our tests against HSE06 with spin–orbit coupling, r²SCAN's mean masses were 8% off for the electrons of 12 semiconductors and 13% off for the holes of nine, which were mostly too light."}, "notes": ["A carrier's mass is the harmonic mean over directions.", "The distance to the next band is the least at one k-point, among the states within 0.1 eV of the edge.", "Spin–orbit coupling on its heavy atoms can change the masses markedly.", "Coordinates of k are in the reciprocal axes of the conventional cell.", "The remaining notes are on the crystal's structure and ground state.", "Without spin–orbit coupling, a narrow gap in r²SCAN+rVV10 of a compound of Sb, Te, Hg or Tl can be too wide as well as too narrow."], "structure": {"cell": {"a": 10.777, "b": 8.463, "c": 5.264, "beta": 116.21}, "sites": [["Rb", "2a", 0, 0, 0], ["K", "2a", 0.3556, 0, 0.6678], ["Te", "2a", 0.6777, 0, 0.3327], ["Se", "4b", 0.0914, 0.2607, 0.5951], ["Se", "4b", 0.2646, 0.2578, 0.0737]], "relaxed_in": "r²SCAN+rVV10", "starting_structure": "a calculated one from the Open Quantum Materials Database"}, "values": {"electron_mass_mₑ": 0.48, "electron_masses_by_direction_mₑ": {"at 20° from [101]": 0.18, "at 21° from [10−1]": 2.3, "along b": 3.5}, "electron_density_of_states_mass_mₑ": 1.5, "effective_density_of_conduction_states_at_300_K_per_cm3": 4.8e+19, "conduction_bottom_at": "near k = (1, 0.33, −0.5)", "distance_to_the_next_conduction_band_eV": 0.64, "hole_mass_mₑ": 0.62, "hole_masses_by_direction_mₑ": {"along b": 0.39, "at 10° from the normal to the ab plane": 0.63, "at 10° from a": 1.5}, "hole_density_of_states_mass_mₑ": 0.84, "effective_density_of_valence_states_at_300_K_per_cm3": 1.9e+19, "valence_top_at": "Γ", "distance_to_the_next_valence_band_eV": 0.47}, "ground_state": {"method": "r²SCAN+rVV10", "program": "dft", "energy_above_hull_meV_per_atom": 3, "magnetic_order": "none"}, "run_times": {"this_property": ["r²SCAN+rVV10 single point with band energies, 2 runs (7 atoms, 45 k-points): 11 s (bands at 1 k-point) and 28 s (bands at 78 k-points) on 4 vCPUs (Intel Xeon).", "r²SCAN+rVV10 single point with band energies, 4 runs (7 atoms, 45 k-points): from 9 s to 35 s (both of those: bands at 320 k-points) on 16 vCPUs, summing to 81 s.", "BoltzTraP2, band interpolation and Boltzmann transport (7 atoms, 3 bands, 597 irreducible k-points): 7 s on 4 vCPUs (AMD EPYC).", "Together these used 25 vCPU-minutes."]}}